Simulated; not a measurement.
{"formula": "Cu6ZnO8", "space_group": "Fm-3m", "property": "phonon-limited electrical resistivity", "method": {"name": "An attempt at harmonic phonons and their coupling to each spin's electrons by linear response in PBEsol, without spin–orbit coupling", "program": "dft", "known_error": "It leaves out magnons and disorder of the spins, and in our tests it gave 0.24 to 0.79 times the measured resistivities of seven magnets that are ordered at 300 K, and Fe's current a polarisation of 21%, against 77% measured in a film (arXiv:2412.20531)."}, "notes": ["It's in PBEsol since we don't run r²SCAN's linear response on magnets.", "The remaining notes are on the crystal's structure and ground state.", "Without a U, r²SCAN can turn an insulating oxide or halide with moments into a metal.", "r²SCAN can give a metal moments that are too large, or that the real one lacks, and can choose the wrong order."], "caution": "The crystal's structure or ground state is in some doubt; see the notes after the results.", "values": {"resistivity_300K_microohm_cm": null}, "structure": {"cell": {"a": 9.012}, "sites": [["Cu", "24d", 0, 0.25, 0.25], ["Zn", "4a", 0, 0, 0], ["O", "32f", 0.1417, 0.1417, 0.1417]], "relaxed_in": "r²SCAN", "starting_structure": "a calculated one, made by putting other elements into a structure from the Materials Project or the Crystallography Open Database and relaxing it with the learned potential PET-OMat"}, "ground_state": {"method": "r²SCAN", "program": "dft", "energy_above_hull_meV_per_atom": 46, "magnetic_order": "ferrimagnetic", "kind_of_order_is_decided_in_this_method": false}, "notes_on_the_results": {"notes": ["No value is given. PBEsol loses its moments, so the response would be of another state than the ground state's. Either state may be the real one.", "The remaining notes are on the crystal's structure and ground state.", "The magnetic order is undecided, since the lowest states are too close to rank with confidence.", "In its magnetic order, a distortion strains the crystal by up to 0.7% and shifts atoms by up to 0.03 Å, which is averaged out in the structure that is given."]}, "run_times": {"this_property": ["PBEsol single point (15 atoms, 48 k-points, spin-polarised): 34 s on 4 vCPUs (Intel Xeon).", "PBEsol single point (15 atoms, 8×8×8 k-mesh, spin-polarised): 22 s on 16 vCPUs (Intel Xeon).", "PBEsol relaxation, 2 runs (15 atoms): 7 s (192 k-points, 6 steps) and 8 s (8×8×8 k-mesh, 2 steps) on 16 vCPUs.", "Together these used 12 vCPU-minutes."]}}